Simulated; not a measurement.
{"formula": "Ba2MnThSe5", "space_group": "Cmc2_1", "property": "orbital make-up of the electronic states", "method": {"name": "r²SCAN+rVV10, with Löwdin's projections of the states", "program": "our DFT code", "known_error": "In our tests on 61 crystals, our DFT code and VASP agreed within 0.05 eV on a centre and 1 point on a share nine times in ten, but another choice of orbitals often changes a share by 10 to 60% of itself, and typically moves a centre by 0.1 eV, or by 0.3 for an early metal's d and 0.7 for a metal's p."}, "notes": ["Our DFT code projects the states on free atoms' orbitals, made orthogonal by Löwdin's method, and our own script averages over energy, so counts and shares are approximate.", "A shell's centre is the mean energy of the middle 80% of its filled states, over all its element's atoms, and its marks are the means around their 10% and 90% points. Its count includes its share of the bonds, so a formally empty shell has one too.", "Energies are from the valence-band top, and states are counted down to −12 eV, or −17 for Ba 5p, Th 6d and Se 4p. A shell may have gaps between its marks, so its centre is a mean and needn't be a level. Weight in a distant band can pull a mark far out, and the centre too.", "The shares of the highest filled and the lowest empty state are means over any states that are degenerate with them. Those within 0.3 eV can differ, since a flatter band nearby can outweigh that state.", "In reality the 5f states of Th are much changed by spin–orbit coupling and by correlation, which are left out, so their figures are only a rough guide.", "The rest of the states lies in shells that aren't named, such as most elements' outer s, or in no orbital, as between the atoms. Most metals' empty p shells aren't projected on, so their neighbours' counts and shares take in part of that weight.", "The empty d shell of Ba is projected on for the shares, and not for the counts.", "The d shells of Ba and Th are wide enough to take in part of the neighbours' states, so their weight in the filled states can be too high.", "The f shell of Th is empty in the free atom, so its count is mixed in from other states, and its weight in the filled states depends much on the projection.", "r²SCAN puts the empty f levels of Th too low, so their share of the lowest empty states can be too high.", "These states are calculated without spin–orbit coupling, which would split Ba 5p, Se 4p, Th 5f and Th 6d.", "The remaining notes are on the crystal's structure and ground state.", "Without a U, the gap in r²SCAN+rVV10 of a compound with moments on an open d shell can be several times too narrow.", "r²SCAN+rVV10 can choose the wrong magnetic order, or give one to a crystal that really has none."], "values": {"filled_shells": {"Ba 5p": {"electrons_per_atom": 6.0, "centre_eV": -12.44, "lower_mark_eV": -13.0, "upper_mark_eV": -11.4}, "Mn 3d": {"electrons_per_atom": 5.3, "centre_eV": -2.45, "lower_mark_eV": -3.4, "upper_mark_eV": -0.6}, "Th 6d": {"electrons_per_atom": 2.3, "centre_eV": null, "lower_mark_eV": null, "upper_mark_eV": -1.4}, "Th 5f": {"electrons_per_atom": 0.6, "centre_eV": -1.38, "lower_mark_eV": -3.4, "upper_mark_eV": -0.5}, "Se 4p": {"electrons_per_atom": 5.0, "centre_eV": -1.87, "lower_mark_eV": -3.4, "upper_mark_eV": -0.6}}, "shares_within_0.3_eV_of_the_valence_band_top_percent": {"Se 4p": 67, "Mn 3d": 21, "Th 5f": 3, "Th 6d": 3, "Ba 5d": 3, "the rest": 4}, "shares_within_0.3_eV_of_the_conduction_band_bottom_percent": {"Th 6d": 54, "Ba 5d": 23, "Se 4p": 8, "Th 5f": 3, "Mn 3d": 2, "the rest": 10}, "shares_of_the_highest_filled_state_percent": {"Se 4p": 69, "Mn 3d": 19, "Th 6d": 4, "Th 5f": 3, "Ba 5d": 1, "the rest": 4}, "shares_of_the_lowest_empty_state_percent": {"Th 6d": 53, "Ba 5d": 31, "Se 4p": 4, "Mn 3d": 1, "the rest": 10}}, "structure": {"cell": {"a": 4.38, "b": 18.58, "c": 13.274}, "sites": [["Ba", "4a", 0, 0.1095, 0], ["Ba", "4a", 0, 0.1217, 0.362], ["Mn", "4a", 0, 0.448, 0.2501], ["Th", "4a", 0, 0.2028, 0.6663], ["Se", "4a", 0, 0.0458, 0.6533], ["Se", "4a", 0, 0.2924, 0.021], ["Se", "4a", 0, 0.3113, 0.3152], ["Se", "4a", 0, 0.3551, 0.6793], ["Se", "4a", 0, 0.4968, 0.9175]], "relaxed_in": "r²SCAN+rVV10", "starting_structure": "a calculated one from the Alexandria database"}, "ground_state": {"method": "r²SCAN+rVV10", "program": "our DFT code", "energy_above_hull_meV_per_atom": 26, "magnetic_order": "antiferromagnetic"}, "notes_on_the_results": {"notes": ["Part of Th 6d lies far down, among the s bands, which pull its lower mark down to −12.0 eV, and can pull its centre too, which comes out at −3.49 eV, so neither is given as a value.", "The highest energy at which Ba 5p holds most of the states is −12.21 eV, with no empty range between that and the next filled states."]}, "run_times": {"this_property": ["Our DFT code, r²SCAN+rVV10 single point with density of states, 2 runs (36 atoms, 3×3×3 k-mesh, 210-point k-mesh for the density of states, spin-polarised): 17 to 21 min each on 16 vCPUs (Intel Xeon).", "Of these, the runs added for the analysis of the shells (methods run: r²SCAN+rVV10) used 5.6 vCPU-hours.", "Of these, the runs added for the analysis of the band edges (methods run: r²SCAN+rVV10) used 4.4 vCPU-hours.", "A calculation may also rest on runs that weren't added for it."]}}